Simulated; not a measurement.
{"formula": "Sr2RuO4", "space_group": "I4/mmm", "property": "the elastic constants, and the bulk, shear and Young's moduli", "method": {"name": "small strains, starting from the crystal as relaxed in LDA", "program": "our DFT code", "run_in": "LDA", "as_run": ["Our DFT code strained the relaxed crystal, in LDA."], "in_general": "The cell is strained slightly along each independent direction, its atoms are relaxed, and the elastic constants are read from the stresses, in the ground state's own method and magnetic order. The moduli are Hill's means for a dense polycrystal at 0 K. They say how a perfect crystal gives at first, and nothing of when it yields or breaks. Our DFT code, VASP or ABINIT gives the forces and stresses, and our own scripts fit the constants to them. Outside our DFT code they also relax the atoms, and they correct VASP's stress for its cutoff."}, "notes": ["Our DFT code strained the relaxed crystal, in LDA."], "values": {"bulk_modulus_in_GPa": 168, "shear_modulus_in_GPa": 74, "Young's_modulus_in_GPa": 193}, "structure": {"cell": {"a": 3.794, "c": 12.54}, "sites": [["Sr", "4e", 0, 0, 0.3526], ["Ru", "2a", 0, 0, 0], ["O", "4c", 0, 0.5, 0], ["O", "4e", 0, 0, 0.1629]], "relaxed_in": "LDA", "starting_structure": "a measured one from the Crystallography Open Database"}, "notes_on_the_results": {"notes": ["Elastic constants in GPa (atoms relaxed under strains of about 2%, x along a and y in the plane of a and b): C₁₁ = 291, C₁₂ = 160, C₁₃ = 82.2, C₃₃ = 288, C₄₄ = 67.3, C₆₆ = 63.4.", "A polycrystal, by Hill's mean: bulk modulus 168 GPa, shear modulus 73.9 GPa, Young's modulus 193 GPa, Poisson's ratio 0.31."]}, "run_times": {"this_calculation": ["Our DFT code, LDA relaxation in a fixed cell for the elastic constants, 4 runs (7 atoms, 18×18×18 k-mesh): from 31 s to 3.2 min (both of those: 5 steps) on 16 vCPUs, summing to 6.2 min."]}}